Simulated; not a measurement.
{"formula": "BaPdPtAl", "space_group": "R3m", "property": "Bader charges", "method": {"name": "r²SCAN, with Bader's analysis of the density", "program": "our DFT code", "known_error": "In our tests on over 100 crystals, our DFT code's and VASP's mean charges of an element differed by 0.01 e in the median, and by about 0.3 e at most, in perchlorates, where our DFT code's match a calculation with all the electrons."}, "notes": ["A Bader charge is not an oxidation state: in a salt it's usually smaller, and in an alloy it also counts how the atoms share the space.", "Our own script averages the atoms' charges, and gives any maximum of the density on a bond between two like atoms of a non-metal or metalloid to those atoms.", "Electrons between the atoms, as in an electride, count as an atom's unless the density has a maximum there.", "The values leave out spin–orbit coupling."], "structure": {"cell": {"a": 4.36, "c": 17.188}, "sites": [["Ba", "3a", 0, 0, 0], ["Pd", "3a", 0, 0, 0.1989], ["Pt", "3a", 0, 0, 0.8001], ["Al", "3a", 0, 0, 0.4943]], "relaxed_in": "r²SCAN", "starting_structure": "a calculated one from the Alexandria database"}, "values": {"mean_charges_e": {"Ba": 1.27, "Pd": -1.09, "Pt": -1.88, "Al": 1.7}, "mean_basin_volumes_Å3": {"Ba": 27.8, "Pd": 25.8, "Pt": 30.7, "Al": 10.0}}, "ground_state": {"method": "r²SCAN", "program": "our DFT code", "energy_above_hull_meV_per_atom": 36, "magnetic_order": "none"}, "run_times": {"this_property": ["Our DFT code, r²SCAN single point with Bader charges (4 atoms, 2,560 k-points): 29 s on 4 vCPUs (AMD EPYC)."]}}